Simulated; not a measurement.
{"material": "amorphous SiO₂/largely crystalline HfO₂ with an oxide layer of 75% Rb and 25% Ge", "family": "dipole layers between amorphous silica and largely crystalline hafnia", "design": {"dopant": "Rb", "codopant": "Ge", "share": 25}, "added_cations_1e14_per_cm2": {"Ge": 1.81, "Rb": 5.44}, "method": "Learned potentials made this structure. NEP89 quenched the two films, and PET-MAD relaxed them, and then, with every mass set to 25 u, melted the middle of the stack at 5000 K, held it at 3200 K for 4.5 ps, cooled it to 1400 K in 9 ps and then to 100 K, and relaxed it. r²SCAN at 500 eV (PAW, Γ point, dipole correction) then relaxed it for up to 12 steps, towards 0.12 eV/Å. Atoms tagged 0 stayed where the potentials put them, and those tagged 2 moved as one body. The undoped stacks' and crystalline oxides' values were calculated beforehand in the DFT code, with the same PAW files. A threshold shift is the vacuum step of a blank, which is the same stack with a layer of HfO₂, less this stack's.", "check_against_measurements": "This method missed its check: for six elements, differences between mean shifts were 0.32 V off, where 0.25 was allowed and predicting no change gives 0.44. That supports a large change's direction, and not its size. The other quantities are unchecked. No measured shift was compared for Ge. No measured shift was compared for Rb.", "limits": "There is no silicon channel, gate metal or fixed charge, and the layer was put at the interface by hand. The potentials have no explicit long-range electrostatics. PET-MAD's energies favour large dipoles more than r²SCAN's do, so it probably exaggerates differences between layers. The slab's free faces can set its gap. The melt's height is fixed by an assumed volume for each oxide, which the added thickness mostly repeats.", "note": "This is one small glass. Its step scatters from glass to glass by 0.6 to 1.2 V, depending on the layer, so only the mean of many is a prediction. A state's shares are as the DFT code divides it among the atoms, and another division would give other shares.", "zero_of_the_shifts": "The blank only adds HfO₂ to HfO₂, which should shift nothing, yet its vacuum step lies 0.26 ± 0.05 V from that of the stack with no layer, for an unknown cause. So the zero of these shifts is unsure by about that much, and those from the blank were mostly more negative than the measured ones.", "threshold_shift_of_all_cells_V": {"mean": -1.638, "standard_error": 0.102, "cells": 123, "mean_from_the_stack_with_no_layer": -1.373}, "r2SCAN": {"vacuum_step_hafnia_less_silica_eV": 0.936, "slab_gap_eV": 2.611, "highest_filled_state_shares": {"Si": 0.0, "O": 0.92, "Hf": 0.05, "Rb": 0.04, "Ge": 0.0}, "lowest_empty_state_shares": {"Si": 0.22, "O": 0.68, "Hf": 0.0, "Rb": 0.09, "Ge": 0.01}, "threshold_shift_V": -2.869, "largest_force_left_eV_per_angstrom": 0.227, "dopants": {"Ge": {"effective_coordination_number": 4.34, "oxygen_bond_angstrom": 1.797, "share_of_its_oxygens_on_Si": 0.62, "share_of_its_oxygens_on_Hf": 0.25}, "Rb": {"effective_coordination_number": 5.1, "oxygen_bond_angstrom": 2.883, "share_of_its_oxygens_on_Si": 0.5, "share_of_its_oxygens_on_Hf": 0.5}}, "Si_O_Si_bridges": 43, "oxygens_on_one_Si": 9, "O_O_bonds": 0}, "structure_from_the_learned_potentials": {"cell_angstrom": [10.5, 10.5, 29.0], "elements": "Si O O O O Si Si O O O Si O Si O O Si Si O Si Si O O O O O O O Si O O Si O O O O O O O Si O Si Si O O Si O Si O O O O Si O O O O Si O O O Si O O Si O O Si O O Si Si Si O Hf Hf O O O O O O O O Hf O Hf O O O O O Hf O Hf O Hf O O O O O Hf Hf O O Hf Hf O O O O O Hf Hf O O O O Hf Hf O O O O Hf Hf O O O O Hf Hf O O Hf Hf O Hf Hf O O O Hf O O Rb O Rb Ge O O Ge Rb Rb O O Rb O Rb", "tags": "000001011011011100101010101100101100001101100101011011011110000110100100221222121111112221212121122121112212111222111122122112111222222112212211111111111111111", "positions_angstrom": [[2.89, 8.423, 5.654], [7.888, 6.806, 6.002], [8.286, 2.009, 6.98], [9.665, 8.575, 5.506], [4.387, 8.602, 5.078], [0.293, 3.774, 11.393], [6.776, 9.222, 8.535], [4.203, 3.404, 9.744], [0.238, 1.355, 14.4], [8.072, 8.752, 7.671], [8.053, 9.751, 12.875], [2.317, 2.552, 15.917], [1.938, 3.24, 6.721], [7.095, 0.052, 9.341], [0.033, 4.266, 12.835], [9.298, 5.655, 9.796], [1.843, 8.073, 8.195], [3.144, 2.26, 6.241], [6.885, 7.411, 10.995], [1.388, 6.0, 6.195], [6.292, 2.145, 10.433], [4.971, 0.527, 5.488], [7.715, 9.716, 14.452], [1.742, 9.541, 5.296], [8.002, 6.27, 10.602], [8.966, 5.626, 8.19], [0.22, 6.407, 10.263], [1.52, 1.236, 15.482], [0.643, 9.047, 7.654], [0.4, 2.81, 6.416], [0.015, 1.143, 10.076], [2.182, 4.626, 5.958], [4.202, 8.009, 13.695], [0.751, 2.253, 10.993], [7.006, 9.18, 5.243], [5.868, 2.868, 5.933], [1.496, 6.551, 7.727], [10.315, 5.756, 5.898], [1.958, 9.28, 11.052], [6.424, 8.115, 9.622], [8.16, 8.385, 6.077], [7.403, 0.96, 10.616], [8.971, 1.258, 10.58], [10.125, 0.452, 6.026], [8.85, 5.644, 6.567], [1.781, 4.473, 10.795], [0.329, 9.528, 6.116], [1.921, 8.054, 9.831], [4.987, 1.571, 7.992], [9.616, 4.138, 10.286], [2.687, 6.741, 11.842], [9.874, 1.693, 6.998], [9.556, 10.235, 12.611], [7.068, 0.356, 12.095], [2.157, 7.042, 5.218], [5.424, 6.978, 11.589], [4.035, 7.721, 12.186], [3.069, 5.798, 9.426], [7.644, 8.347, 12.103], [5.635, 9.435, 7.408], [4.702, 1.822, 6.4], [6.578, 3.609, 8.294], [3.113, 8.473, 7.271], [1.876, 6.288, 10.501], [1.124, 10.426, 10.264], [1.97, 3.516, 8.306], [2.831, 4.199, 9.48], [10.328, 1.296, 8.482], [8.047, 4.34, 6.102], [5.516, 2.669, 9.095], [7.188, 3.207, 6.824], [5.518, 9.542, 5.795], [3.485, 1.909, 22.094], [10.484, 0.438, 23.487], [1.695, 7.185, 18.746], [6.98, 1.908, 22.099], [5.23, 4.396, 23.864], [5.236, 6.837, 23.915], [5.191, 8.572, 20.258], [5.236, 9.645, 23.86], [10.415, 9.118, 14.948], [8.802, 5.755, 19.997], [0.078, 8.535, 18.343], [3.493, 9.898, 19.757], [3.698, 0.788, 18.181], [10.467, 4.533, 19.687], [10.482, 4.436, 21.907], [10.479, 7.16, 22.102], [10.49, 9.687, 21.903], [8.9, 0.507, 19.667], [1.737, 9.642, 23.858], [5.232, 7.209, 18.356], [3.482, 4.437, 21.908], [3.441, 4.674, 19.773], [10.483, 1.911, 22.101], [7.047, 4.689, 19.704], [1.754, 8.546, 20.323], [3.483, 7.157, 22.104], [8.731, 4.396, 23.862], [3.223, 5.966, 18.202], [6.987, 7.155, 22.096], [1.935, 2.033, 18.199], [8.719, 7.282, 18.49], [7.132, 6.016, 18.147], [1.737, 1.584, 23.91], [3.486, 0.438, 23.485], [5.251, 1.982, 18.785], [8.729, 6.84, 23.922], [8.862, 0.664, 16.62], [6.787, 0.764, 18.274], [8.705, 3.216, 20.15], [3.489, 9.682, 21.903], [6.983, 5.69, 23.491], [8.731, 3.026, 22.389], [5.275, 3.289, 20.303], [8.642, 8.019, 16.511], [5.232, 5.727, 19.838], [1.653, 5.79, 20.185], [6.982, 0.44, 23.49], [8.732, 8.276, 22.387], [5.2, 0.57, 20.219], [1.73, 4.392, 23.863], [8.737, 9.649, 23.855], [0.044, 5.985, 18.156], [8.58, 1.934, 18.328], [1.732, 8.273, 22.386], [8.719, 8.514, 20.233], [1.619, 0.551, 19.639], [6.963, 3.253, 18.168], [5.231, 1.589, 23.917], [5.232, 3.028, 22.389], [5.236, 8.274, 22.388], [1.727, 6.834, 23.916], [6.983, 9.686, 21.906], [10.478, 5.688, 23.492], [6.914, 9.864, 19.791], [1.752, 3.258, 20.104], [1.734, 3.026, 22.387], [3.48, 5.688, 23.494], [5.088, 7.036, 16.498], [8.731, 1.588, 23.916], [6.984, 4.433, 21.908], [0.033, 9.82, 19.831], [10.437, 2.95, 18.18], [3.636, 3.295, 18.264], [4.406, 9.59, 15.943], [2.247, 0.125, 14.432], [8.698, 2.857, 14.435], [0.539, 10.186, 13.703], [3.399, 8.49, 18.338], [1.144, 0.618, 16.924], [8.952, 9.59, 15.883], [4.251, 1.031, 12.716], [4.018, 4.681, 15.949], [1.281, 9.037, 12.472], [3.584, 9.154, 11.295], [1.109, 6.631, 14.439], [6.896, 8.513, 18.373], [6.836, 6.939, 14.704]]}, "structure_after_r2SCAN": {"cell_angstrom": [10.5, 10.5, 29.0], "elements": "Si O O O O Si Si O O O Si O Si O O Si Si O Si Si O O O O O O O Si O O Si O O O O O O O Si O Si Si O O Si O Si O O O O Si O O O O Si O O O Si O O Si O O Si O O Si Si Si O Hf Hf O O O O O O O O Hf O Hf O O O O O Hf O Hf O Hf O O O O O Hf Hf O O Hf Hf O O O O O Hf Hf O O O O Hf Hf O O O O Hf Hf O O O O Hf Hf O O Hf Hf O Hf Hf O O O Hf O O Rb O Rb Ge O O Ge Rb Rb O O Rb O Rb", "tags": "000001011011011100101010101100101100001101100101011011011110000110100100221222121111112221212121122121112212111222111122122112111222222112212211111111111111111", "positions_angstrom": [[2.89, 8.423, 5.654], [7.888, 6.806, 6.002], [8.286, 2.009, 6.98], [9.665, 8.575, 5.506], [4.387, 8.602, 5.078], [0.265, 3.702, 11.421], [6.776, 9.222, 8.535], [4.218, 3.424, 9.717], [-0.206, 0.775, 14.424], [8.072, 8.752, 7.671], [7.76, 9.434, 12.844], [1.715, 1.914, 16.029], [1.938, 3.24, 6.721], [7.083, 0.022, 9.362], [0.102, 4.181, 12.87], [9.234, 5.576, 9.812], [1.843, 8.073, 8.195], [3.144, 2.26, 6.241], [6.688, 7.216, 10.851], [1.388, 6.0, 6.195], [6.313, 2.119, 10.435], [4.971, 0.527, 5.488], [7.356, 9.25, 14.387], [1.742, 9.541, 5.296], [7.847, 6.103, 10.509], [8.966, 5.626, 8.19], [0.139, 6.35, 10.266], [1.037, 0.558, 15.533], [0.643, 9.047, 7.654], [0.4, 2.81, 6.416], [-0.037, 1.095, 10.09], [2.182, 4.626, 5.958], [4.275, 7.983, 13.542], [0.728, 2.207, 10.959], [7.006, 9.18, 5.243], [5.868, 2.868, 5.933], [1.496, 6.551, 7.727], [10.315, 5.756, 5.898], [1.817, 9.185, 11.053], [6.366, 8.028, 9.497], [8.16, 8.385, 6.077], [7.36, 0.884, 10.689], [8.939, 1.16, 10.645], [10.125, 0.452, 6.026], [8.85, 5.644, 6.567], [1.736, 4.422, 10.776], [0.329, 9.528, 6.116], [1.835, 7.994, 9.81], [4.987, 1.571, 7.992], [9.581, 4.072, 10.307], [2.594, 6.662, 11.852], [9.874, 1.693, 6.998], [9.273, 9.748, 12.496], [6.909, 0.166, 12.076], [2.157, 7.042, 5.218], [5.186, 6.782, 11.329], [3.947, 7.634, 12.064], [3.007, 5.784, 9.44], [7.297, 8.102, 12.028], [5.635, 9.435, 7.408], [4.702, 1.822, 6.4], [6.578, 3.609, 8.294], [3.113, 8.473, 7.271], [1.78, 6.215, 10.521], [1.037, 10.362, 10.27], [1.97, 3.516, 8.306], [2.822, 4.184, 9.498], [10.328, 1.296, 8.482], [8.047, 4.34, 6.102], [5.533, 2.657, 9.118], [7.188, 3.207, 6.824], [5.518, 9.542, 5.795], [2.826, 0.952, 22.032], [9.826, -0.519, 23.426], [1.04, 6.242, 18.668], [6.322, 0.951, 22.037], [4.571, 3.439, 23.802], [4.577, 5.88, 23.853], [4.528, 7.602, 20.129], [4.578, 8.688, 23.799], [9.987, 8.459, 14.806], [8.145, 4.858, 19.865], [-0.578, 7.598, 18.283], [2.836, 8.931, 19.699], [3.06, -0.132, 18.18], [9.8, 3.612, 19.643], [9.823, 3.479, 21.845], [9.82, 6.202, 22.04], [9.831, 8.73, 21.841], [8.239, -0.425, 19.648], [1.079, 8.685, 23.796], [4.557, 6.273, 18.23], [2.823, 3.48, 21.847], [2.805, 3.766, 19.746], [9.824, 0.954, 22.039], [6.393, 3.77, 19.636], [1.11, 7.593, 20.239], [2.824, 6.2, 22.043], [8.072, 3.439, 23.801], [2.596, 5.039, 18.115], [6.328, 6.198, 22.034], [1.313, 1.138, 18.265], [8.052, 6.384, 18.372], [6.471, 5.081, 18.0], [1.078, 0.627, 23.849], [2.827, -0.519, 23.424], [4.614, 1.034, 18.825], [8.07, 5.883, 23.86], [8.375, -0.221, 16.724], [6.127, -0.185, 18.22], [8.043, 2.306, 20.091], [2.83, 8.725, 21.842], [6.324, 4.732, 23.429], [8.072, 2.069, 22.328], [4.647, 2.39, 20.274], [8.097, 7.249, 16.354], [4.591, 4.811, 19.721], [0.993, 4.858, 20.096], [6.323, -0.517, 23.428], [8.074, 7.319, 22.325], [4.564, -0.396, 20.209], [1.072, 3.435, 23.801], [8.078, 8.692, 23.793], [-0.595, 5.029, 18.03], [7.928, 1.006, 18.315], [1.074, 7.316, 22.325], [8.044, 7.568, 20.129], [0.956, -0.395, 19.61], [6.279, 2.316, 18.132], [4.572, 0.632, 23.855], [4.573, 2.071, 22.327], [4.577, 7.317, 22.326], [1.068, 5.877, 23.855], [6.325, 8.728, 21.844], [9.819, 4.731, 23.431], [6.269, 8.898, 19.731], [1.089, 2.333, 20.069], [1.075, 2.069, 22.325], [2.821, 4.73, 23.432], [4.388, 6.195, 16.311], [8.072, 0.632, 23.854], [6.325, 3.476, 21.846], [-0.63, 8.88, 19.786], [9.783, 2.069, 18.148], [3.024, 2.362, 18.308], [4.499, 8.978, 16.168], [1.848, -0.5, 14.522], [9.852, 3.496, 15.517], [0.142, 9.661, 13.679], [2.732, 7.583, 18.205], [0.589, -0.178, 16.886], [8.54, 8.829, 15.806], [4.254, 0.317, 13.363], [3.911, 3.551, 16.079], [1.068, 8.763, 12.368], [3.443, 9.095, 11.277], [1.992, 6.842, 14.919], [6.236, 7.588, 18.241], [6.35, 6.266, 14.567]]}, "run_times": ["melt and quench of 2 cells with the learned potential PET-MAD, 64 runs (159 atoms): 2,054 to 6,371 s each on 4 vCPUs (AMD EPYC, Intel Xeon).", "r²SCAN relaxation, 125 runs (159 atoms): 105 to 773 s each on 16 vCPUs (AMD EPYC, Intel Xeon).", "HSE06 single point, 4 runs (159 atoms): 440 to 1,208 s each on 16 vCPUs (AMD EPYC, Intel Xeon)."]}